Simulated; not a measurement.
{"film": "amorphous In–Ga–Zn oxide (In:Ga:Zn = 4:1:1)", "defect": "one added H", "method": "Plane-wave PAW DFT in VASP 6.6.1, with the potentials In_d, Ga_d_GW, Zn, O and H, at 450 eV, in a periodic amorphous cell of about 72 metal atoms, made self-consistent at the one k-point (¼, ¼, ¼). Each run begins with a rough one in PBEsol, which in a charged cell gives a BRMIX warning, as it starts from neutral atoms. Every run is a single point at a structure that r²SCAN relaxed in our DFT code, in a cell that a learned potential had quenched. A defect's structure is a minimum from a search about one site. It needn't be the lowest there, nor its charge the stable one. The cell has one defect for about 100 O, and a uniform background cancels any charge. Its O are matched to the perfect film's by the least movement, which also names any vacant site, and a distance from the defect is from the nearest of that site and its H. r²SCAN and LAK are meta-GGAs, and HSE06 is a screened hybrid. A shift is a core electron's binding energy, as XPS sees it, less its element's mean in the perfect cell. An initial-state shift has no hole, and is that of the depth of r²SCAN's 1s level, for the metals too. A shift with the hole comes from the cost in total energy of taking an electron from one atom's O 1s, In 3d, Ga 2p or Zn 2p shell and out of the cell, while the valence electrons relax, without spin, and the atoms and the other core electrons are held. That cost less the 1s level's depth is set against its mean over eight O, or two atoms of that metal, drawn at random from the perfect cell, and the difference is added to the initial-state shift. A defect's cell is aligned with the perfect one on the levels of the half of the atoms that lie furthest from the defect. The atoms described are any hydroxyl's O, the nearest metal to any H on metal and, where electrons are trapped, the nearby metal or pair of metals whose spheres gain most s electrons in r²SCAN. Beside an H, those must also match the metals that hold the electrons in our DFT code. If that leaves no O or no metal, the most changed one is added, which is that within 4 Å whose 1s level the defect moves most, up or down. In, Ga and Zn count as bonded to O within 2.65, 2.35 and 2.5 Å, and to H within 2.45, 2.2 and 2.25, and H to O within 1.3.", "film's_making": "The film is modelled by 7 cubic, periodic and stoichiometric cells of 174 atoms, with no surface and no hydrogen of their own. A learned potential cooled each from a melt, at 10 K/ps from 1,900 to 700 K, at no pressure. 1 more of this film's cells was dropped for beginning to crystallise. r²SCAN relaxed the cells to zero pressure, though a cube keeps a shear stress of about 1 GPa, and aged them: it put a vacancy (neutral, and +2) or a proton at each O, or a hydride beside each metal atom, relaxed, undid that and relaxed again, and kept any form that was over 0.04 eV lower with no O–O or metal–metal bond. A wider search can still find lower ones. A sputtered or ALD film isn't made so, and its structure may differ.", "known_errors": "An initial-state shift can have the wrong sign beside a defect: in our first 450 or so defects, r²SCAN's hole added 0.4 to 1.0 eV at a hydroxyl, and took 0.3 to 1.0 eV from a metal with trapped electrons, 0.2 ± 0.1 from a hydride's metal and 0.1 ± 0.2 from an O beside a vacancy. Beside a charged defect that was alone, with no free carriers, the shifts would be roughly 0.2 eV higher for each positive charge and lower for each negative one, which can be 100% of them, and that isn't added. The few drawn atoms leave the zero of the shifts with a hole unsure by about 0.04 eV, or 8% of a shift of 0.5 eV. In five defects' cells, a cutoff of 600 eV or four k-points moved r²SCAN's shifts by at most 0.01 eV, or 2% of their mean size. Between gases, such shifts were within about 5% of those of PySCF with all electrons, though each metal had only two or three gases. No larger cell was tried, and no second code has repeated a film.", "lab_check": "Against hydroxyls' measured O 1s shifts in eight crystalline hydroxides and oxyhydroxides, r²SCAN's were 14% (0.16 eV) off on average, mostly too small, which passes our bar of 25%. LAK's and HSE06's were 12% off. In amorphous InGaZnO₄, ZnGa₂O₄ and ZnAl₂O₄, seven separations of O 1s from a metal's line, less the same in that metal's own oxide, were 92% (0.23 eV) off in r²SCAN, which misses that bar, though the sources themselves scatter by 0.1 to 0.3 eV. The shifts of metal–metal bonds in GaSe and InSe had the right sign and were 33% too small, but are too few for a test. No shift at a vacancy or a hydride was checked.", "series": "XPS shifts: added H atoms in amorphous In–Ga–Zn oxide (In:Ga:Zn = 4:1:1)", "cell": {"name": "cell 7, site 164", "atoms_with_no_defect": "In48 Ga12 Zn12 O102", "side_Å": 13.24, "film's_density_g/cm³": 6.37}, "charge": "−1", "hydrogen_is": "a hydroxyl", "atoms_within_4_Å_of_the_defect_or_described_below,_by_their_numbers_in_this_cell,_xyz_in_Å": "H 174: 0.00 0.00 0.00; O 119: 0.63 -0.43 0.60; Zn 60: -1.25 1.19 -1.72; In 2: 0.82 2.27 -0.50; O 128: -2.46 0.38 -0.26; Zn 63: 0.04 -1.98 1.83; O 75: -1.77 -1.16 1.84; In 36: 2.42 -1.43 -0.31; O 164: -1.40 -0.69 -2.47; O 78: 1.69 -0.95 -2.24; In 13: -2.33 -1.74 -0.60; In 27: 1.40 0.52 2.57; In 15: -2.32 0.85 1.90; O 72: 1.11 2.42 1.62; O 108: -1.57 2.69 1.04; O 155: 1.38 -3.04 0.76; Ga 58: 0.21 -0.83 -3.32; O 136: 3.12 -0.21 1.48; O 168: -0.63 1.15 3.41; O 99: 0.98 -1.35 3.41; O 115: -1.31 -3.68 -0.69; O 96: 2.93 2.61 -0.69", "about_this_form": ["In r²SCAN this form's highest filled level lies over the conduction edge or within 0.3 eV of it, so in a larger cell the band may take its electrons.", "Its H is bonded as at charge +1, and metals nearby trap the two further electrons. Except in Ga-rich films with no In, such forms nearly always lie over their site's form at +1 in HSE06, even with the Fermi level at the conduction edge."], "atoms": [{"line": "O 1s of atom 119", "is": "a hydroxyl's O", "neighbours_(and_how_many_O_each_metal_has)": "Zn at 2.07 Å (5 O), In at 2.25 Å (6 O), In at 2.31 Å (6 O); H at 0.969 Å", "from_the_defect_Å": 0.97, "in_the_perfect_film": "In at 2.23 Å (6 O), In at 2.23 Å (6 O), In at 2.23 Å (6 O)", "moved_from_there_Å": 0.62, "initial-state_shift_in_r²SCAN_eV": 0.69, "of_which_the_change_from_the_perfect_film_eV": 1.19, "shift_with_the_hole_eV": {"r²SCAN": 1.21, "LAK": 1.31, "HSE06": 1.17}}, {"line": "In 3d of atom 2", "is": "a metal with a share of the trapped electrons", "neighbours": "O at 2.10, 2.14 and 2.15 Å; nearest metal Zn at 2.63 Å", "from_the_defect_Å": 2.47, "in_the_perfect_film": "O at 2.13, 2.15, 2.18, 2.19, 2.23 and 2.53 Å; nearest metal Zn at 3.18 Å", "moved_from_there_Å": 0.19, "s_electrons_gained_in_r²SCAN": 0.21, "initial-state_shift_in_r²SCAN_eV": -0.09, "of_which_the_change_from_the_perfect_film_eV": 0.09, "shift_with_the_hole_eV": {"r²SCAN": -0.62, "LAK": -0.69, "HSE06": -0.69}}], "other_atoms_within_4_Å": {"columns": "the atom (and its neighbours), its distance from the defect in Å, its initial-state shift in r²SCAN, and the change in that from the perfect film, in eV", "rows": ["Zn 60 (3 O, was 4 O) 2.43 0.79 0.60", "O 128 (In2GaZn) 2.51 0.43 0.01", "Zn 63 (5 O, was 4 O) 2.70 -0.27 -0.33", "O 75 (In3Zn) 2.80 0.02 -0.40", "In 36 (6 O) 2.83 0.16 0.21", "O 164 (In2GaZn) 2.92 0.28 -0.04", "O 78 (In2Ga) 2.96 -0.27 0.06", "In 13 (6 O) 2.97 0.69 0.04", "In 27 (6 O) 2.97 -0.29 0.23", "In 15 (6 O) 3.11 0.04 -0.31", "O 72 (In4) 3.12 -0.14 0.24", "O 108 (In3, was In4) 3.28 0.04 -0.27", "O 155 (In2GaZn) 3.42 0.02 -0.14", "Ga 58 (4 O) 3.43 -0.31 0.04", "O 136 (In4) 3.46 -0.24 0.01", "O 168 (In3Ga) 3.65 0.28 -0.05", "O 99 (InZn3) 3.79 -0.09 0.02", "O 115 (In4) 3.96 0.49 0.04", "O 96 (In3) 3.98 -0.20 0.06"]}, "initial-state_shifts_in_r²SCAN_of_the_cell's_101_O_other_than_a_hydroxyl's": {"mean_change_from_the_perfect_film_of_the_12_within_4_Å_eV": -0.04, "greatest_eV": {"here": 1.08, "at_the_same_sites_in_the_perfect_film": 0.93}, "number_over_+0.8_eV": {"here": 1, "at_the_same_sites_in_the_perfect_film": 1}}, "rough_addition_to_the_shifts_beside_the_defect_if_it_were_alone,_with_no_background_or_free_carriers,_as_a_point_charge_in_the_film's_calculated_static_permittivity_eV": -0.18, "mean_seconds_for_one_hole_on_16_vCPUs,_with_the_last_two_starting_from_r²SCAN's_orbitals": {"the start in PBEsol": 307, "r²SCAN": 536, "LAK": 696, "HSE06": 3240}, "run_times": ["r²SCAN ground state, with core levels and field gradients, in VASP, 2 runs (174 to 175 atoms): 529 to 749 s each on 16 vCPUs (AMD EPYC, Intel Xeon).", "single points with a core hole in r²SCAN, then LAK, then HSE06, in VASP, 2 runs (175 atoms): 4,039 to 5,522 s each on 16 vCPUs (AMD EPYC, Intel Xeon).", "LAK ground state, with core levels and field gradients, in VASP (175 atoms): 847 s on 16 vCPUs (AMD EPYC).", "HSE06 ground state, with core levels and field gradients, in VASP (175 atoms): 3,239 s on 16 vCPUs (Intel Xeon)."]}